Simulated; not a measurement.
{"formula": "C4H7N8NaO3", "space_group": "P-1", "property": "Seebeck coefficient against doping and temperature", "of": {"carriers": "holes"}, "method": {"name": "Boltzmann equation at a constant relaxation time, on HSE06's bands with spin–orbit coupling, as our own script fitted them to its levels and r²SCAN's", "program": "The DFT code and BoltzTraP2 26.3.1", "known_error": "In our only tests with gaps over 1 eV in r²SCAN, on three oxides and TiCoSb, whose gaps reach 2.2 eV, it fell short of all 14 measured coefficients, typically by a third. Our checks add no k-points between the lines that a note describes, so a value can occasionally be off by several times what they show, above all where many bands cross near an edge, as in a supercell."}, "notes": ["Each mass is that of one parabolic band with as many holes and the same conductivity or Seebeck coefficient.", "While one sign of carrier conducts, the coefficient depends on how the relaxation time changes with energy, and not on its length. The second set of values has scattering in proportion to the density of states, which in doped crystals missed measurements by more, nearly always falling short, and sometimes had the wrong sign.", "The highest power factor is sought among the dopings of 10¹⁷ to 10²¹ per cm³ that give the coefficient the carriers' own sign, and leave the Fermi level within 0.5 eV of the gap.", "Doping only moves the Fermi level in the static crystal's bands, which is crude at 10²¹ per cm³. Phonon drag and polarons are left out, and whether the crystal can be so doped or so heated isn't calculated.", "The remaining notes are on the crystal's structure and ground state.", "The gap in r²SCAN+rVV10 is typically 20 to 30% too narrow, by our tests."], "caution": "Some of these results are doubtful; see the notes after them.", "values": {"net_doping_per_cm3": [1e+18, 1e+19, 1e+20, 1e+21], "seebeck_coefficient_microvolt_per_K": {"300 K": [708, 509, 311, 112], "600 K": [738, 540, 340, 132], "900 K": [755, 557, 358, 152]}, "seebeck_coefficient_with_scattering_by_density_of_states_microvolt_per_K": {"300 K": [710, 512, 316, 132], "600 K": [750, 552, 353, 145], "900 K": [764, 565, 366, 159]}, "seebeck_coefficient_by_axis_microvolt_per_K": {"best conducting": {"300 K": [719, 520, 322, 121], "600 K": [744, 546, 346, 136], "900 K": [758, 560, 360, 153]}, "second": {"300 K": [658, 459, 258, 35], "600 K": [690, 492, 292, 83], "900 K": [728, 530, 331, 138]}, "third": {"300 K": [626, 427, 228, null], "600 K": [null, null, null, null], "900 K": [null, null, null, null]}}, "conductivity_over_relaxation_time_1e18_per_ohm_m_s": {"300 K": [0.0033, 0.033, 0.32, 2.8], "600 K": [0.0026, 0.026, 0.25, 2.3], "900 K": [0.0021, 0.021, 0.21, 1.8]}, "conductivity_over_relaxation_time_by_axis_1e18_per_ohm_m_s": {"best conducting": {"300 K": [0.0081, 0.081, 0.81, 7.6], "600 K": [0.0068, 0.068, 0.68, 6.2], "900 K": [0.0057, 0.057, 0.56, 5.1]}, "second": {"300 K": [0.0015, 0.015, 0.14, 0.83], "600 K": [0.00076, 0.0076, 0.073, 0.5], "900 K": [0.00052, 0.0052, 0.05, 0.38]}, "third": {"300 K": [0.00023, 0.0023, 0.021, null], "600 K": [null, null, null, null], "900 K": [null, null, null, null]}}, "fermi_level_below_the_valence_band_top_eV": {"300 K": [-0.16, -0.1, -0.04, 0.04], "600 K": [-0.36, -0.24, -0.12, 0.02], "900 K": [-0.57, -0.4, -0.21, -0.01]}, "conductivity_mass_in_electron_masses": {"300 K": [8.6, 8.6, 8.7, 9.9], "600 K": [11, 11, 11, 13], "900 K": [13, 13, 14, 15]}, "seebeck_mass_in_electron_masses": {"300 K": [5.2, 5.2, 5.1, 4.1], "600 K": [3.3, 3.3, 3.3, 2.5], "900 K": [2.5, 2.5, 2.5, 2.1]}, "highest_power_factor_over_relaxation_time_1e10_W_per_m_K2_s": {"300 K": 4.5, "600 K": 4.7, "900 K": 4.6}, "doping_at_that_power_factor_per_cm3": {"300 K": 4e+20, "600 K": 5e+20, "900 K": 6e+20}, "seebeck_coefficient_at_that_power_factor_microvolt_per_K": {"300 K": 185, "600 K": 197, "900 K": 198}, "gap_of_these_bands_eV": 4.62}, "structure": {"cell": {"a": 6.288, "b": 7.208, "c": 10.419, "alpha": 109.17, "beta": 101.6, "gamma": 94.66}, "sites": [["Na", "2i", 0.0627, 0.1878, 0.438], ["C", "2i", 0.1807, 0.7347, 0.8356], ["C", "2i", 0.1904, 0.9535, 0.8798], ["C", "2i", 0.2152, 0.6046, 0.9089], ["C", "2i", 0.2837, 0.6306, 0.055], ["O", "2i", 0.1288, 0.0288, 0.7886], ["O", "2i", 0.2497, 0.9505, 0.5161], ["O", "2i", 0.3859, 0.2798, 0.3811], ["N", "2i", 0.1106, 0.4353, 0.681], ["N", "2i", 0.1176, 0.6225, 0.6969], ["N", "2i", 0.168, 0.4224, 0.8081], ["N", "2i", 0.2625, 0.0605, 0.0144], ["N", "2i", 0.2888, 0.4797, 0.1035], ["N", "2i", 0.3512, 0.805, 0.1599], ["N", "2i", 0.3607, 0.5642, 0.241], ["N", "2i", 0.398, 0.759, 0.2747], ["H", "2i", 0.1654, 0.2811, 0.8162], ["H", "2i", 0.2648, 0.2114, 0.0447], ["H", "2i", 0.3096, 0.892, 0.4347], ["H", "2i", 0.3091, -0.0032, 0.0881], ["H", "2i", 0.3938, 0.391, 0.3472], ["H", "2i", 0.3689, 0.0471, 0.5878], ["H", "2i", 0.5355, 0.2569, 0.4044]], "relaxed_in": "r²SCAN+rVV10", "starting_structure": "a measured one from the Crystallography Open Database"}, "ground_state": {"method": "r²SCAN+rVV10", "program": "dft", "energy_above_hull_meV_per_atom": 183, "magnetic_order": "none"}, "notes_on_the_results": {"notes": ["The holes are so heavy that they may hop rather than move in bands, which the calculation assumes.", "The bands are r²SCAN's, corrected by a fit to HSE06's own levels at 49 k-points. Near the edges the fit misses a point that is left out of it by about 12 meV, on average.", "The bands have a gap of 4.62 eV, against a gap of 3.80 eV in r²SCAN with spin–orbit coupling.", "Within 0.3 eV of their top, the valence bands have maxima at Γ (one valley).", "The sums count the calculated bands' states within 1.2 eV of the band edges, with BoltzTraP2's limit on the Fermi function's argument (fd._FD_XMAX) set to 60. For the second set, our script finds the mean squared velocity at each energy in bins of 0.005 meV, on up to eight randomly shifted k-meshes.", "BoltzTraP2 interpolated the bands from 1,012 k-points that symmetry leaves distinct, and misses further points near the edges by about 1 meV. The crystal's lattice planes lie up to 9.5 Å apart, so each k-point near a band edge was put on a line of 16 across the zone, at right angles to those planes. As a check, the sums were repeated with lines of half as many, and with a Fourier series that is smoother from one line to the next, each time with other random shifts. That changes the given tables of Seebeck coefficients and conductivities by 3% or less, with a coefficient's size taken as at least 86 μV/K and at most 500. The values along an axis are null wherever it conducts under 2% as well as the best, since the fit's errors of a few meV can exceed the bands' own dispersion along it.", "The values without an axis are for grains of all orientations side by side. In so low a symmetry the axes are the conductivity's principal ones, which are found anew at each doping and temperature. It can conduct under 5% as well along the third as it does at best, so the coefficient there is of little use.", "The remaining notes are on the crystal's structure and ground state.", "The crystal's relaxation moved far from the starting structure.", "Its volume ends 9% smaller and its cell's a ends 7% shorter than in the measured structure from which it began. The calculation leaves out thermal and zero-point expansion."]}, "run_times": {"this_property": ["r²SCAN single point, 2 runs (46 atoms): 9 s (24 k-points) and 21 s (96 k-points) on 16 vCPUs (AMD EPYC).", "r²SCAN single point with band energies, 3 runs (46 atoms, 24 k-points): from 11 s (bands at 30 k-points) to 22 s (bands at 104 k-points) on 16 vCPUs (AMD EPYC), summing to 45 s.", "r²SCAN+SOC single point with band energies, 5 runs (46 atoms, 24 k-points): from 19 s (bands at 7 k-points) to 71 s (bands at 68 k-points) on 16 vCPUs (Intel Xeon), summing to 4.5 min.", "Gaussian-process model of a hybrid's correction to the bands, 4 runs: 2 s each on 4 vCPUs, summing to 8 s.", "HSE06+SOC single point with band energies, 6 runs (46 atoms, 12 k-points, light settings): from 52 s (bands at 6 k-points) to 1.9 min (bands at 9 k-points) on 32 vCPUs, summing to 8.0 min.", "r²SCAN+SOC single point with band energies, 10 runs (46 atoms, 24 k-points): from 69 s to 4.0 min (both of those: bands at 82 k-points) on 16 vCPUs (Intel Xeon), summing to 28 min.", "BoltzTraP2, band interpolation and Boltzmann transport, 3 runs (46 atoms, 11 bands): from 15 s (508 irreducible k-points) to 27 s (1,012 irreducible k-points) on 4 vCPUs (AMD EPYC), summing to 64 s.", "BoltzTraP2, band interpolation and search for valleys (46 atoms, 11 bands, 204 irreducible k-points): 4 s on 4 vCPUs (AMD EPYC).", "Together these used 13 vCPU-hours."]}}